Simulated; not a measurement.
{"formula": "Ca3La2Au2", "space_group": "C2/m", "property": "orbital make-up of the electronic states", "method": {"name": "r²SCAN, with Löwdin's projections of the states", "program": "our DFT code", "known_error": "In our tests on 61 crystals, our DFT code and VASP agreed within 0.05 eV on a centre and 1 point on a share nine times in ten, but another choice of orbitals often changes a share by 10 to 60% of itself, and typically moves a centre by 0.1 eV, or by 0.3 for an early metal's d and 0.7 for a metal's p."}, "notes": ["Our DFT code projects the states on free atoms' orbitals, made orthogonal by Löwdin's method, and our own script averages over energy, so counts and shares are approximate.", "A shell's centre is the mean energy of the middle 80% of its filled states, over all its element's atoms, and its marks are the means around their 10% and 90% points. Its count includes its share of the bonds, so a formally empty shell has one too.", "Energies are from the Fermi level, and states are counted down to −12 eV, or −17 for La 5d. A shell may have gaps between its marks, so its centre is a mean and needn't be a level. Weight in a distant band can pull a mark far out, and the centre too.", "Densities of states are of both spins, and are converged to about 5%, except beside narrow peaks and in dips. Those at the Fermi level are averaged over about 0.1 eV, so beside a steep edge they take in its tail.", "The rest of the states lies in shells that aren't named, such as most elements' outer s, or in no orbital, as between the atoms. Most metals' empty p shells aren't projected on, so their neighbours' counts and shares take in part of that weight.", "The empty d shell of Ca is projected on for the shares, and not for the counts.", "The d shells of Ca and La are wide enough to take in part of the neighbours' states, so their weight in the filled states and at the Fermi level can be too high.", "The f shell of La is empty in the free atom, so its count is mixed in from other states, and its weight in the filled states and at the Fermi level depends much on the projection.", "These states are calculated without spin–orbit coupling, which would split Au 5d."], "caution": "The crystal's structure or ground state is in some doubt; see the notes after the results.", "values": {"filled_shells": {"La 5d": {"electrons_per_atom": 2.5, "centre_eV": -1.15, "lower_mark_eV": -4.4, "upper_mark_eV": -0.2}, "La 4f": {"electrons_per_atom": 0.1, "centre_eV": -1.5, "lower_mark_eV": -5.0, "upper_mark_eV": -0.1}, "Au 5d": {"electrons_per_atom": 9.7, "centre_eV": -4.93, "lower_mark_eV": -5.1, "upper_mark_eV": -4.7}}, "states_at_the_fermi_level_per_eV_per_atom": 0.78, "mean_states_per_eV_per_atom_in_ranges_from_the_fermi_level": {"−1.5 to 0 eV": 0.7, "−0.3 to 0 eV": 0.96, "0 to 0.3 eV": 0.86, "0 to 1.5 eV": 1.11}, "shares_at_the_fermi_level_percent": {"La 5d": 44, "Ca 3d": 25, "La 4f": 3, "Au 5d": 1, "the rest": 27}, "states_at_the_fermi_level_per_eV_per_atom_of_its_element": {"Ca 3d": 0.44, "La 5d": 1.19, "La 4f": 0.091, "Au 5d": 0.039}}, "structure": {"cell": {"a": 13.154, "b": 3.94, "c": 9.73, "beta": 116.48}, "sites": [["Ca", "2a", 0, 0, 0], ["Ca", "4i", 0.1181, 0, 0.4334], ["La", "4i", 0.3257, 0, 0.1785], ["Au", "4i", 0.3295, 0, 0.7651]], "relaxed_in": "r²SCAN", "starting_structure": "a calculated one from the Alexandria database"}, "ground_state": {"method": "r²SCAN", "program": "our DFT code", "energy_above_hull_meV_per_atom": 47, "magnetic_order": "antiferromagnetic"}, "notes_on_the_results": {"notes": ["Within 1.5 eV of the Fermi level the density of states, per eV and atom and averaged over about 0.1 eV, is highest (1.79) at the upper end of that range. Within 1.5 eV of the Fermi level it is lowest (0.45) at −1.15 eV.", "The remaining notes are on the crystal's structure and ground state.", "Only some starts reach its moments, and DFT often gives such a metal moments that the real one lacks, so this one's may not be real."]}, "run_times": {"this_property": ["Our DFT code, r²SCAN single point with density of states, 4 runs (14 atoms, 243 k-points, 1,734-point k-mesh for the density of states, spin-polarised): 3.8 to 7.3 min each on 16 vCPUs (AMD EPYC), summing to 25 min.", "Of these, the runs added for the analysis of the shells (methods run: r²SCAN) used 3.7 vCPU-hours.", "Of these, the runs added for the analysis of the Fermi level (methods run: r²SCAN) used 2.8 vCPU-hours.", "A calculation may also rest on runs that weren't added for it."]}}